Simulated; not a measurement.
{"formula": "Sr2AgSn", "space_group": "P4/mmm", "property": "relaxed structure and formation energy", "method": {"name": "r²SCAN", "program": "dft", "known_error": "On alloys and other crystals with few anions or none in our tests, it missed measured formation enthalpies by 0.05 eV per atom and volumes by 1.5% on average. Its competing phases and elements may have used any of our builds. Put on one zero, their energies agreed within 0.13 meV per atom in nine of ten, but about one magnetic run in fifty ended in another state."}, "notes": ["A learned potential took the relaxation's first steps, and DFT finished it. No distortion of lower symmetry was looked for, except any that an order of spins or orbitals brings, so the crystal may be unstable against one.", "The values with spin–orbit coupling rest on a further run, with no atom moved. All the others leave it out.", "The hull is built from a list of measured and predicted phases of these elements, in the same method. Most of those were relaxed by a learned potential and then loosely by DFT, which in a few left the potential's cell as it was.", "In our tests the cohesive energies of 22 transition metals missed by 0.4 eV per atom on average, and a compound carries its elements' errors in proportion.", "The states at the Fermi level are averaged over about 0.1 eV.", "The formation energy is relative to fcc Sr (ferromagnetic in r²SCAN, unlike the real metal; the moments lower that metal by about 8 meV per Sr atom), fcc Ag and grey Sn.", "r²SCAN puts grey tin, the reference for Sn, about 0.1 eV per atom too far below white tin, the metal (against the real difference in Mehl et al., arXiv:2010.07168). So a metal's formation energy can be about 0.1 eV too high for each Sn atom, as our fit to measured intermetallics also finds, with a wide scatter. That changes its energy above the hull only where elemental Sn is a competing phase."], "values": {"formation_energy_eV_per_atom": -0.479, "energy_above_hull_meV_per_atom": 114, "cohesive_energy_eV_per_atom": 2.91, "band_gap_eV": 0.0, "states_at_fermi_level_per_eV_per_atom": 0.4, "unenhanced_sommerfeld_coefficient_mJ_per_K2_per_mol_of_atoms": 0.94, "density_g_per_cm3": 5.35, "volume_Å3_per_atom": 31.18, "magnetic_order": "none", "formation_energy_with_spin_orbit_eV_per_atom": -0.479, "band_gap_with_spin_orbit_eV": 0.0, "states_at_fermi_level_with_spin_orbit_per_eV_per_atom": 0.4, "dimensions_of_bonding": 3, "is_polar": false, "nearest_neighbours_Å": {"Sr–Ag": 3.4, "Sr–Sn": 3.48}, "neighbours": {"Sr": "4 Ag at 3.40 Å, 4 Sn at 3.48 Å and 4 Sr at 3.86 Å", "Ag": "8 Sr at 3.40 Å", "Sn": "8 Sr at 3.48 Å"}, "shortest_distances_of_other_pairs_Å": {"Ag–Ag": 3.86, "Sn–Sn": 3.86}, "lowest_mixture_of_other_formulas": [{"formula": "Sr2Sn", "space_group": "Pnma", "share_of_atoms": 0.5, "formation_energy_eV_per_atom": -0.753, "structure_is_from": "the Materials Project"}, {"formula": "SrAg2", "space_group": "Imma", "share_of_atoms": 0.25, "formation_energy_eV_per_atom": -0.287, "structure_is_from": "the Materials Project"}, {"formula": "SrAgSn", "space_group": "Imm2", "share_of_atoms": 0.25, "formation_energy_eV_per_atom": -0.578, "structure_is_by_analogy": true}], "energy_above_that_mixture_meV_per_atom": 114}, "structure": {"cell": {"a": 3.862, "c": 8.362}, "sites": [["Sr", "2g", 0, 0, 0.2417], ["Ag", "1c", 0.5, 0.5, 0], ["Sn", "1d", 0.5, 0.5, 0.5]], "relaxed_in": "r²SCAN", "before_relaxation": {"source": "a calculated one from the Alexandria database", "space_group": "P4/mmm", "cell": {"a": 3.873, "c": 8.437}, "sites": [["Sr", "2g", 0, 0, 0.2411], ["Ag", "1c", 0.5, 0.5, 0], ["Sn", "1d", 0.5, 0.5, 0.5]]}}, "notes_on_the_results": {"notes": ["Another structure of this formula, one built by analogy with a form of Ca₂AgSn, in space group Fm-3m, lies 49 meV per atom below the crystal. That structure has a formation energy of −0.528 eV per atom and 31.6 Å³ per atom, and is listed with 4 atoms in its primitive cell. On its own mesh of k-points, that structure's gap is zero in r²SCAN.", "No lower state came from starting with parallel or opposed spins."]}, "run_times": {"relaxation_and_ground_state": ["The learned potential PET-MAD, first guess at the structure, which DFT may not use (4 atoms): 8 s on 4 vCPUs (AMD EPYC).", "r²SCAN single point, 10 runs: from 6 s (4 atoms, 294 k-points, light settings) to 31 s (8 atoms, 196 k-points, spin-polarised, light settings) on 4 vCPUs (Intel Xeon), summing to 2.4 min.", "r²SCAN relaxation (4 atoms, 294 k-points, 4 steps): 14 s on 4 vCPUs (Intel Xeon).", "r²SCAN relaxation (4 atoms, 1,690 k-points, 4 steps): 12 s on 16 vCPUs (Intel Xeon).", "r²SCAN single point with band energies (4 atoms, 384 k-points, bands at 178 k-points): 17 s on 4 vCPUs (Intel Xeon).", "r²SCAN single point with density of states (4 atoms, 1,152 k-points): 19 s on 4 vCPUs (Intel Xeon).", "r²SCAN+SOC single point with density of states (4 atoms, 1,152 k-points): 24 s on 16 vCPUs (Intel Xeon).", "Together these used 23 vCPU-minutes."]}}